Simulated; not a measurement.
{"formula": "BaCu3O4", "space_group": "Cmmm", "property": "vacancy", "of": {"defect": "Ba vacancy", "charge": 0}, "method": {"name": "r²SCAN supercell, relaxed in a fixed cell", "program": "dft", "known_error": "In 25 pure metals the vacancy's energy was 0.3 eV from the measured one on average and up to 1.1 eV off, and five vacancies other than O's in compounds with a gap were 0.2 to 1.1 eV too low; no alloy or metallic compound was checked, and of magnetic compounds only two oxides, whose O vacancies were 0.3 and 0.9 eV too high."}, "notes": ["Those differ slightly, which adds to the error of any difference between the runs, and can by itself fail a check.", "It is in an antiferromagnetic supercell of 64 atoms that repeats every 10.0 Å.", "In the compound the chemical potential of Ba is at most its element's, and wherever it is lower, the vacancy costs less by as much.", "Only the neutral defect was calculated, though in a crystal with a gap a charged one may cost less.", "The remaining notes are on the crystal's structure and ground state.", "r²SCAN can choose the wrong magnetic order, or give one to a crystal that really has none."], "caution": "Some of these results are doubtful; see the notes after them.", "values": {"formation_energy_with_its_atom_put_in_its_element_eV": 6.7, "the_same_with_no_atom_moved_eV": 7.58, "element_as": "bcc Ba (space group Im-3m)", "change_of_net_moment_muB": 0.0}, "structure": {"cell": {"a": 5.508, "b": 10.974, "c": 3.955}, "sites": [["Ba", "2a", 0, 0, 0], ["Cu", "2c", 0.5, 0, 0.5], ["Cu", "4j", 0, 0.2472, 0.5], ["O", "8q", 0.2425, 0.3721, 0.5]], "relaxed_in": "r²SCAN", "starting_structure": "a calculated one from the Materials Project"}, "ground_state": {"method": "r²SCAN", "program": "dft", "energy_above_hull_meV_per_atom": 11, "magnetic_order": "antiferromagnetic"}, "notes_on_the_results": {"notes": ["Relaxing moves the nearest atoms: 8 O by 0.19 Å outwards; 4 Cu by 0.06 Å inwards.", "The crystal's gap in r²SCAN is 0.58 eV, and the vacancy leaves 2.0 empty states about 0.1 eV above the valence band.", "Many real oxides, nitrides and halides trap a hole on one or two anions beside a cation's vacancy, and a functional without exact exchange tends to spread it. So such a vacancy's empty levels may lie much deeper in the gap, and nothing here shows that it is a shallow acceptor.", "A learned potential (PET-OMat) gave DFT its first guess, and found no other low minimum by pushing the atoms around this vacancy. Three further starting structures for DFT had a new bond between two of the vacancy's anions. Those gave no clearly lower form.", "The remaining notes are on the crystal's structure and ground state.", "Learned potentials relaxed some other structures of this formula and put them higher, and DFT didn't calculate them, so one may still be lower.", "Without a U, the gap in r²SCAN of a compound with moments on an open d shell can be several times too narrow."]}, "run_times": {"this_property": ["The learned potential PET-OMat, relaxations of a supercell with a vacancy (63 atoms, 1 defect position): 47 s on 16 vCPUs (Intel Xeon).", "r²SCAN relaxation in a fixed cell, 5 runs (16 k-points, spin-polarised): from 76 s (64 atoms, 4 steps) to 5.9 min (63 atoms, 13 steps) on 16 vCPUs (AMD EPYC), summing to 19 min.", "r²SCAN single point, 7 runs (spin-polarised): from 21 s (16 atoms, 180 k-points) to 2.3 min (63 atoms, 45 k-points) on 16 vCPUs (AMD EPYC), summing to 11 min.", "r²SCAN single point (16 atoms, 64 k-points, spin-polarised): 14 s on 4 vCPUs (AMD EPYC).", "r²SCAN single point, 4 runs (63 atoms, 16 k-points, spin-polarised): 4.1 to 7.3 min each on 16 vCPUs (AMD EPYC), summing to 24 min.", "Together these used 15 vCPU-hours.", "Its runs, timed or not, include those on the perfect crystal, but not any shared ones behind its element's energy."]}}